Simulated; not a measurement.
{"formula": "Sb2OS2", "space_group": "Cmc2_1", "property": "one free layer's structure and bands, and the energy to peel it off the crystal", "method": {"name": "r²SCAN+rVV10, with HSE06 for the gap that is marked so", "program": "dft", "known_error": "In our tests its exfoliation energies lay within the wide scatter of measurements for three crystals and 35% under the one measurement for a fourth, the gaps of 11 monolayers were on average a fifth narrower than tunnelling spectra give on a substrate (which itself narrows them), and the ionisation energies of three dichalcogenides were within 0.15 eV of the usual values on a substrate, so that with the narrow gaps their affinities came out 0.4 to 0.6 eV too large, while wide-gap BN's ionisation energy was 1.5 eV too small. Those tests were all without HSE06."}, "notes": ["X lies along the layer's a, and Y along its b.", "The layer's other figures leave out spin–orbit coupling.", "The layer was relaxed with about 14 Å of vacuum between its images, keeping its symmetry, and wasn't tested for distortions or unstable vibrations. Its cell is converged to about 0.3% by its stress, with any steps made between relaxations in fixed cells.", "The space group and the ground state are the bulk crystal's, as are the sizes of the errors in the later notes, though their warnings about the method hold for the layer too.", "The remaining notes are on the crystal's structure and ground state.", "Without spin–orbit coupling, a narrow gap in r²SCAN+rVV10 of a compound of Sb, Te, Hg or Tl can be too wide as well as too narrow."], "caution": "Some of these results are doubtful; see the notes after them.", "values": {"exfoliation_energy_meV_per_Å2": 27.9, "exfoliation_energy_meV_per_atom": 75, "exfoliation_energy_without_relaxing_the_layer_meV_per_Å2": 34.6, "layer_band_gap_eV": 1.49, "layer_gap_is_direct": null, "layer_least_direct_gap_eV": 1.59, "layer_least_direct_gap_at": "Γ", "layer_band_gap_hse06_eV": 1.9, "layer_band_gap_with_spin_orbit_eV": 1.48, "layer_ionisation_energy_eV": 5.31, "layer_electron_affinity_eV": 3.82, "layer_magnetic_order": "none", "layer_thickness_between_outermost_nuclei_Å": 6.09, "layer_strain_when_freed_percent": {"least": -1.6, "greatest": -0.4}, "layer_spacing_in_the_crystal_Å": 8.0, "shortest_contact_between_layers_Å": 3.21}, "structure": {"free_layer": {"layer_group_in_its_standard_setting": "pm2_1b", "cell": {"a": 3.808, "b": 6.882, "gamma": 90.0}, "columns": ["element", "x", "y", "height_Å"], "atoms": [["Sb", 0.5, 0.4422, -2.501], ["Sb", 0.0, 0.0525, -1.197], ["Sb", 0.0, 0.5525, 1.197], ["Sb", 0.5, 0.9422, 2.501], ["O", 0.0, 0.3569, -1.703], ["O", 0.0, 0.8569, 1.703], ["S", 0.5, 0.0847, -3.044], ["S", 0.5, 0.6792, -0.502], ["S", 0.5, 0.1792, 0.502], ["S", 0.5, 0.5847, 3.044]], "relaxed_in": "r²SCAN+rVV10"}, "bulk_crystal": {"cell": {"a": 3.825, "b": 15.995, "c": 6.991}, "sites": [["Sb", "4a", 0, 0.0709, 0], ["Sb", "4a", 0, 0.3425, 0.1204], ["O", "4a", 0, 0.1052, 0.7084], ["S", "4a", 0, 0.3073, 0.4821], ["S", "4a", 0, 0.4695, 0.8745]], "relaxed_in": "r²SCAN+rVV10", "starting_structure": "a calculated one from the Alexandria database"}}, "ground_state": {"method": "r²SCAN+rVV10", "program": "dft", "energy_above_hull_meV_per_atom": 102, "magnetic_order": "none"}, "notes_on_the_results": {"notes": ["The layer's gap comes out indirect, with its valence top at a point 0.6 of the way from Γ to X and its conduction bottom at Y, but by under 0.1 eV, too little for the method to settle.", "In HSE06, by the DFT code, at the same positions and without spin–orbit coupling, the layer's gap is 1.90 eV, indirect by 0.10 eV. The crystal's gap in HSE06 is 1.07 eV.", "In the DFT code's r²SCAN+rVV10, the layer's gap is 1.48 eV with spin–orbit coupling and 1.49 eV without.", "The shortest contact between the crystal's layers is Sb–S, which may be partly a chemical bond, unlike those in the van der Waals crystals of our tests.", "The remaining notes are on the crystal's structure and ground state.", "The crystal lies 102 meV per atom above another structure of this formula, a measured one (COD 9009342) in space group P-1."]}, "run_times": {"this_property": ["r²SCAN+rVV10 single point, 4 runs (10 atoms): from 11 s (24 k-points, cell with vacuum) to 26 s (200 k-points) on 4 vCPUs, summing to 67 s.", "r²SCAN+rVV10 single point, 2 runs (10 atoms, 200 k-points): 9 to 15 s each on 16 vCPUs.", "r²SCAN+rVV10 relaxation in a fixed cell, 4 runs (10 atoms, 40 k-points, cell with vacuum): from 7 s (8 steps) to 31 s (5 steps) on 16 vCPUs, summing to 77 s.", "r²SCAN+rVV10 single point with band energies, 4 runs (10 atoms): from 7 s (18 k-points, bands at 36 k-points) to 20 s (24 k-points, bands at 46 k-points, cell with vacuum) on 16 vCPUs, summing to 56 s.", "r²SCAN+rVV10 single point with band energies, 4 runs (10 atoms, bands at 6 k-points): from 8 s (24 k-points, cell with vacuum) to 16 s (18 k-points) on 4 vCPUs, summing to 49 s.", "HSE06 single point with band energies (10 atoms, 30 k-points, bands at 5 k-points): 16 s on 32 vCPUs (AMD EPYC).", "HSE06 single point with band energies (10 atoms, 80 k-points, bands at 1 k-point): 27 s on 16 vCPUs (Intel Xeon).", "r²SCAN+rVV10+SOC single point with band energies (10 atoms, 15 k-points, bands at 14 k-points, cell with vacuum): 12 s on 16 vCPUs (AMD EPYC).", "Together these used 69 vCPU-minutes."]}}